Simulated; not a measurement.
{"formula": "NiRh6Ir", "space_group": "P4/mmm", "property": "magnetic ground state among collinear orders", "method": {"name": "r²SCAN", "program": "dft", "known_error": "On metals of V to Ni other than oxides and halides in our tests, it told rightly whether a magnet has a net moment or is an antiferromagnet in 82 of 96, made strong magnets' net moments 14% too large on average, and gave moments to 13 of 22 that have no magnetic order. Its competing phases and elements may have used any of our builds. Put on one zero, their energies agreed within 0.13 meV per atom in nine of ten, but about one magnetic run in fifty ended in another state."}, "notes": ["The moments are spins alone, and a site's is that within a sphere whose radius is about 0.4 of its atom's shortest bond.", "A label such as Rh1 counts that element's sites, in the structure's order.", "The values with spin–orbit coupling rest on a further run, with no atom moved and the spins started along c. All the others leave it out.", "Plain r²SCAN's moments in the antiferromagnetic metals that we tested were about right where the measured ones are large, but 1 to 2 μB too high where those are about 2 μB or less. Plain r²SCAN also gives moments, small or large, to many metals that have no magnetic order."], "caution": "Some of these results are doubtful; see the notes after them.", "values": {"magnetic_order": "antiferromagnetic", "kind_of_order_is_decided_in_this_method": true, "net_moment_μB_per_formula_unit": 0.0, "site_moments_μB": {"Ni": [0.9, -0.9], "Rh1": [0.43, -0.43], "Rh3": [0.25, -0.25]}, "with_spin_orbit": {"sizes_of_spin_moments_μB": {"Ni": 0.88, "Rh": {"from": 0.0, "to": 0.42}}}, "without_it_on_the_same_k_points": {"sizes_of_spin_moments_μB": {"Ni": 0.89, "Rh": {"from": 0.0, "to": 0.43}}}, "list_of_orders": [{"order": "the ground state's order (spins opposed in none of the Ni–Rh1 pairs at 2.67 Å, none of the Ni–Ni pairs at 3.78 Å and all at 7.53 Å)", "energy_meV_per_magnetic_atom": -11.9}, {"order": "parallel spins", "energy_meV_per_magnetic_atom": 0}, {"order": "spins opposed in all of the Ni–Ni pairs at 3.78 Å and all at 7.53 Å (no moment on Rh)", "energy_meV_per_magnetic_atom": 11.2}]}, "structure": {"cell": {"a": 3.783, "c": 7.529}, "sites": [["Ni", "1a", 0, 0, 0], ["Rh", "1c", 0.5, 0.5, 0], ["Rh", "1d", 0.5, 0.5, 0.5], ["Rh", "4i", 0, 0.5, 0.2476], ["Ir", "1b", 0, 0, 0.5]], "relaxed_in": "r²SCAN", "starting_structure": "a calculated one from the Alexandria database"}, "ground_state": {"method": "r²SCAN", "program": "dft", "energy_above_hull_meV_per_atom": 19}, "notes_on_the_results": {"notes": ["By their coarse meshes of k-points, the list's energies can be several meV off.", "Spins are parallel out to 5.35 Å, and opposed in all of the Ni–Ni pairs at 7.53 Å and in none at 7.57 Å. The spins form alternating (001) layers, 7.5 Å apart.", "This is the lowest state found from 12 collinear starts. The list's distances and energies, per Ni, are from rougher runs with fewer k-points, on the structure relaxed from parallel spins. With the full k-points, and relaxed only where that promised a gain, this state lies 14.8 meV per Ni below parallel spins. Relaxing this order promised next to no gain, so its structure is the one to which the parallel start relaxed. The list leaves out further states, from +12.7 up."]}}